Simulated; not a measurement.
{"material": "amorphous Fe₆₆Co₂₃P₁₁", "nominal_atomic_percent": {"Co": 23.0, "Fe": 66.0, "P": 11.0}, "how_its_cells_were_made": "The learned potential PET-OMat-S 1.0 cooled 4 melts of about 100 atoms (starting temperature 1600 to 2000 K) at 18 to 22 K/ps, with its pressure corrected to DFT's, to 45% of their starting temperature, and then to 300 K in a few ps. VASP, in r²SCAN at one k-point, with collinear spin from a ferromagnetic start, then relaxed each glass's atoms and volume at 0 K. So fast a quench leaves more disorder than a real glass has, and the composition may really crystallise or unmix.", "cell": "Number 2 of 4. One cell's values scatter about the glass's.", "atoms_in_the_cell": {"Co": 23, "Fe": 66, "P": 11}, "structure": {"method": "A learned potential's quench, relaxed in r²SCAN by VASP.", "cubic_cell_side_angstrom": 10.543, "positions_angstrom": {"Co": [[5.32, 9.08, 9.16], [2.22, 8.54, 5.29], [5.41, 9.89, 3.14], [7.11, 5.38, 9.89], [0.58, 9.89, 0.01], [2.91, 1.43, 6.46], [7.93, 2.66, 4.08], [6.32, 7.28, 2.92], [1.92, 8.31, 1.18], [8.8, 7.37, 6.57], [6.88, 6.65, 5.1], [4.49, 9.91, 5.62], [3.83, 2.69, 8.71], [7.58, 9.92, 9.06], [1.02, 4.12, 1.81], [6.44, 0.04, 0.43], [1.88, 9.87, 7.1], [5.55, 4.1, 8.08], [10.17, 4.2, 4.19], [3.31, 0.75, 4.11], [7.14, 2.53, 6.58], [2.55, 0.31, 1.03], [4.99, 6.03, 6.4]], "Fe": [[5.97, 5.3, 1.53], [8.65, 0.72, 5.63], [6.01, 4.05, 5.32], [7.15, 9.26, 4.74], [9.29, 3.33, 6.37], [8.32, 6.57, 1.38], [3.71, 8.06, 7.31], [6.21, 7.56, 0.31], [3.61, 4.22, 1.94], [9.48, 5.49, 7.98], [6.22, 8.2, 6.92], [6.42, 0.17, 6.82], [7.89, 3.58, 8.68], [0.73, 0.11, 2.38], [0.33, 1.26, 6.93], [1.5, 2.77, 5.22], [0.01, 7.45, 10.19], [4.42, 9.24, 0.97], [0.66, 2.01, 0.52], [10.38, 3.17, 8.68], [4.44, 5.07, 10.26], [3.11, 5.56, 8.21], [4.17, 0.09, 7.86], [10.38, 9.4, 8.31], [1.93, 3.85, 9.89], [10.2, 9.08, 5.74], [2.57, 9.41, 9.38], [4.65, 7.84, 4.62], [1.1, 0.18, 4.79], [2.8, 6.32, 5.73], [0.27, 6.46, 2.39], [2.03, 4.71, 3.98], [3.61, 7.4, 9.93], [9.59, 2.32, 2.21], [5.87, 3.3, 2.9], [5.96, 1.26, 4.57], [0.43, 6.65, 5.01], [9.95, 8.59, 1.75], [8.3, 2.01, 10.34], [3.94, 2.96, 4.24], [7.24, 5.44, 7.15], [0.92, 4.84, 6.54], [7.42, 9.11, 2.16], [1.94, 2.24, 2.82], [3.56, 4.07, 6.3], [4.32, 0.73, 10.13], [6.2, 1.53, 8.83], [1.1, 7.4, 7.43], [4.62, 5.44, 3.9], [4.52, 1.39, 2.14], [9.7, 4.73, 10.47], [1.92, 1.14, 9.01], [7.17, 1.26, 2.29], [8.82, 7.6, 3.8], [9.2, 10.27, 3.54], [2.47, 6.91, 3.34], [7.53, 5.08, 3.52], [5.73, 2.87, 0.3], [4.21, 6.92, 1.79], [2.04, 5.94, 0.63], [7.74, 3.72, 1.34], [5.49, 6.58, 8.63], [7.94, 7.46, 8.8], [3.04, 9.26, 3.07], [9.07, 0.2, 0.99], [8.57, 1.24, 7.92]], "P": [[1.89, 3.07, 7.61], [4.97, 2.18, 6.75], [10.13, 1.92, 4.4], [0.9, 5.67, 9.08], [8.96, 5.51, 5.45], [8.3, 9.45, 7.01], [9.45, 4.7, 2.24], [0.65, 8.6, 3.63], [10.16, 0.94, 9.38], [3.16, 2.47, 0.51], [8.44, 8.62, 0.11]]}}, "density": {"method": "The volume that VASP's r²SCAN gave after the learned potential's quench.", "known_error": "Against 31 measured amorphous metals it was 3% high on average, and its root-mean-square error in a change was 9%.", "g_per_cm3": 7.63}}